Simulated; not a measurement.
{"series": "Sn on Si in SiGe", "what_changes": "the dopant's concentration, and with it the shape of its ordered array", "about": "These values are gathered from the members' own records, and the series may have further members that aren't given here. A pair of members is compared in the methods that have both. The methods disagree on it if two put it in opposite orders, each by more than any stated margin, and it's otherwise too close to tell if one is within that margin. Signs are counted likewise. A percentage is null where the mean size is within the margin. Agreement between methods doesn't show that they're right.", "quantities": [{"quantity": "free electrons for each dopant, with holes negative", "methods_and_checks": ["Plane-wave PAW calculations in VASP 6.6.1 (our patched build) of ordered supercells with the undoped lattice, on r²SCAN's structures (with rVV10 in a layered host), with no spin–orbit coupling. Our own script unfolds their bands onto the host's."], "members": [{"member": "0.926% of the Si sites (2.2×10²⁰ cm⁻³)", "r²SCAN": 0.0, "TASK": 0.0, "LAK": 0.0}, {"member": "1.56% of the Si sites (3.7×10²⁰ cm⁻³)", "HSE06": 0.0, "r²SCAN": 0.0, "TASK": 0.0, "LAK": 0.0}, {"member": "3.12% of the Si sites (7.3×10²⁰ cm⁻³)", "HSE06": 0.0, "r²SCAN": 0.0, "TASK": 0.0, "LAK": 0.0}, {"member": "3.7% of the Si sites (8.7×10²⁰ cm⁻³)", "HSE06": 0.0, "r²SCAN": 0.0, "TASK": 0.0, "LAK": 0.0}, {"member": "6.25% of the Si sites (1.5×10²¹ cm⁻³)", "HSE06": 0.0, "r²SCAN": 0.0, "TASK": 0.0, "LAK": 0.0}], "agreement": {"margin": 0.15, "all methods": {"on_each_member's_sign": {"agree": 0, "disagree": 0, "too_close_to_tell": 5}, "on_each_pair's_order": {"agree": 0, "disagree": 0, "too_close_to_tell": 10}}, "TASK against r²SCAN": {"on_each_member's_sign": {"agree": 0, "disagree": 0, "too_close_to_tell": 5}, "on_each_pair's_order": {"agree": 0, "disagree": 0, "too_close_to_tell": 10}, "mean_difference": 0.0, "mean_absolute_difference_as_percent_of_the_mean_size": null, "mean_absolute_difference_in_changes_between_members_as_percent_of_their_mean_size": null}, "LAK against r²SCAN": {"on_each_member's_sign": {"agree": 0, "disagree": 0, "too_close_to_tell": 5}, "on_each_pair's_order": {"agree": 0, "disagree": 0, "too_close_to_tell": 10}, "mean_difference": 0.0, "mean_absolute_difference_as_percent_of_the_mean_size": null, "mean_absolute_difference_in_changes_between_members_as_percent_of_their_mean_size": null}, "HSE06 against r²SCAN": {"on_each_member's_sign": {"agree": 0, "disagree": 0, "too_close_to_tell": 4}, "on_each_pair's_order": {"agree": 0, "disagree": 0, "too_close_to_tell": 6}, "mean_difference": 0.0, "mean_absolute_difference_as_percent_of_the_mean_size": null, "mean_absolute_difference_in_changes_between_members_as_percent_of_their_mean_size": null}}}, {"quantity": "the gap between the cell's own filled and empty bands, at the undoped lattice, in eV", "methods_and_checks": ["Plane-wave PAW calculations in VASP 6.6.1 (our patched build) of ordered supercells with the undoped lattice, on r²SCAN's structures (with rVV10 in a layered host), with no spin–orbit coupling. Our own script unfolds their bands onto the host's. It's over the k-points that were run, and counts the dopant's own bands. It's negative where they overlap, and isn't given where the carriers are clearly free or a band is partly filled."], "members": [{"member": "0.926% of the Si sites (2.2×10²⁰ cm⁻³)", "r²SCAN": 0.76, "TASK": 1.089, "LAK": 1.096}, {"member": "1.56% of the Si sites (3.7×10²⁰ cm⁻³)", "HSE06": 1.074, "r²SCAN": 0.756, "TASK": 1.086, "LAK": 1.089}, {"member": "3.12% of the Si sites (7.3×10²⁰ cm⁻³)", "HSE06": 1.055, "r²SCAN": 0.74, "TASK": 1.066, "LAK": 1.07}, {"member": "3.7% of the Si sites (8.7×10²⁰ cm⁻³)", "HSE06": 1.047, "r²SCAN": 0.725, "TASK": 1.053, "LAK": 1.05}, {"member": "6.25% of the Si sites (1.5×10²¹ cm⁻³)", "HSE06": 1.029, "r²SCAN": 0.72, "TASK": 1.044, "LAK": 1.041}], "agreement": {"margin": 0.01, "all methods": {"on_each_member's_sign": {"agree": 5, "disagree": 0}, "on_each_pair's_order": {"agree": 7, "disagree": 0, "too_close_to_tell": 3}}, "TASK against r²SCAN": {"on_each_member's_sign": {"agree": 5, "disagree": 0}, "on_each_pair's_order": {"agree": 8, "disagree": 0, "too_close_to_tell": 2}, "mean_difference": 0.327, "mean_absolute_difference_as_percent_of_the_mean_size": 44.2, "mean_absolute_difference_in_changes_between_members_as_percent_of_their_mean_size": 13.5}, "LAK against r²SCAN": {"on_each_member's_sign": {"agree": 5, "disagree": 0}, "on_each_pair's_order": {"agree": 8, "disagree": 0, "too_close_to_tell": 2}, "mean_difference": 0.329, "mean_absolute_difference_as_percent_of_the_mean_size": 44.4, "mean_absolute_difference_in_changes_between_members_as_percent_of_their_mean_size": 34.2}, "HSE06 against r²SCAN": {"on_each_member's_sign": {"agree": 4, "disagree": 0}, "on_each_pair's_order": {"agree": 4, "disagree": 0, "too_close_to_tell": 2}, "mean_difference": 0.316, "mean_absolute_difference_as_percent_of_the_mean_size": 43.0, "mean_absolute_difference_in_changes_between_members_as_percent_of_their_mean_size": 34.1}}}, {"quantity": "the change in the gap between the host's band edges, at the undoped lattice, in eV", "methods_and_checks": ["Plane-wave PAW calculations in VASP 6.6.1 (our patched build) of ordered supercells with the undoped lattice, on r²SCAN's structures (with rVV10 in a layered host), with no spin–orbit coupling. Our own script unfolds their bands onto the host's. None of these functionals has the carriers' dynamical screening, which narrows a real doped crystal's gap, and only the hybrid has part of their exchange. The gap's narrowing by carriers missed our check: for Si in β-Ga₂O₃ and Zn in GaAs, HSE06 gave only about 12% of that inferred from measurements, and the meta-GGAs about 5%. For 11 isovalent dopants in tetrahedral hosts and In₂O₃, HSE06's change of gap, with the lattice free, always had the measured sign, and a median error of 0.02 eV, or 18% (15 to 34% in the meta-GGAs). It missed our check on the differences between one host's dopants. The array's shape matters. For 147 dopants in two shapes of cell, scaled to one concentration, r²SCAN's change of gap differed by a median of 0.012 eV (28% of it), and for one in ten by over 0.04 eV, or more than its own size. The edges are the host's own, at Γ and at 0.83 of the way from Γ to X, and each is the mean of any states that the dopant splits, at one k-point of the cell. Its own states, a split-off one or another valley may lie further into the gap."], "members": [{"member": "0.926% of the Si sites (2.2×10²⁰ cm⁻³)", "r²SCAN": -0.008, "TASK": -0.009, "LAK": -0.011}, {"member": "1.56% of the Si sites (3.7×10²⁰ cm⁻³)", "HSE06": -0.019, "r²SCAN": -0.017, "TASK": -0.019, "LAK": -0.022}, {"member": "3.12% of the Si sites (7.3×10²⁰ cm⁻³)", "HSE06": -0.036, "r²SCAN": -0.033, "TASK": -0.039, "LAK": -0.042}, {"member": "3.7% of the Si sites (8.7×10²⁰ cm⁻³)", "HSE06": -0.053, "r²SCAN": -0.049, "TASK": -0.053, "LAK": -0.061}, {"member": "6.25% of the Si sites (1.5×10²¹ cm⁻³)", "HSE06": -0.061, "r²SCAN": -0.054, "TASK": -0.061, "LAK": -0.07}], "agreement": {"margin": 0.01, "all methods": {"on_each_member's_sign": {"agree": 4, "disagree": 0, "too_close_to_tell": 1}, "on_each_pair's_order": {"agree": 8, "disagree": 0, "too_close_to_tell": 2}}, "TASK against r²SCAN": {"on_each_member's_sign": {"agree": 4, "disagree": 0, "too_close_to_tell": 1}, "on_each_pair's_order": {"agree": 8, "disagree": 0, "too_close_to_tell": 2}, "mean_difference": -0.004, "mean_absolute_difference_as_percent_of_the_mean_size": 12.4, "mean_absolute_difference_in_changes_between_members_as_percent_of_their_mean_size": 12.9}, "LAK against r²SCAN": {"on_each_member's_sign": {"agree": 4, "disagree": 0, "too_close_to_tell": 1}, "on_each_pair's_order": {"agree": 8, "disagree": 0, "too_close_to_tell": 2}, "mean_difference": -0.009, "mean_absolute_difference_as_percent_of_the_mean_size": 28.0, "mean_absolute_difference_in_changes_between_members_as_percent_of_their_mean_size": 26.6}, "HSE06 against r²SCAN": {"on_each_member's_sign": {"agree": 4, "disagree": 0}, "on_each_pair's_order": {"agree": 5, "disagree": 0, "too_close_to_tell": 1}, "mean_difference": -0.004, "mean_absolute_difference_as_percent_of_the_mean_size": 10.5, "mean_absolute_difference_in_changes_between_members_as_percent_of_their_mean_size": 12.6}}}, {"quantity": "the change in the gap once the lattice is free, in eV", "methods_and_checks": ["Plane-wave PAW calculations in VASP 6.6.1 (our patched build) of ordered supercells with the undoped lattice, on r²SCAN's structures (with rVV10 in a layered host), with no spin–orbit coupling. Our own script unfolds their bands onto the host's. None of these functionals has the carriers' dynamical screening, which narrows a real doped crystal's gap, and only the hybrid has part of their exchange. The gap's narrowing by carriers missed our check: for Si in β-Ga₂O₃ and Zn in GaAs, HSE06 gave only about 12% of that inferred from measurements, and the meta-GGAs about 5%. For 11 isovalent dopants in tetrahedral hosts and In₂O₃, HSE06's change of gap, with the lattice free, always had the measured sign, and a median error of 0.02 eV, or 18% (15 to 34% in the meta-GGAs). It missed our check on the differences between one host's dopants. The array's shape matters. For 147 dopants in two shapes of cell, scaled to one concentration, r²SCAN's change of gap differed by a median of 0.012 eV (28% of it), and for one in ten by over 0.04 eV, or more than its own size. The edges are the host's own, at Γ and at 0.83 of the way from Γ to X, and each is the mean of any states that the dopant splits, at one k-point of the cell. Its own states, a split-off one or another valley may lie further into the gap. To that is added the undoped host's change of gap, in r²SCAN, under the strain that would free the doped cell."], "members": [{"member": "0.926% of the Si sites (2.2×10²⁰ cm⁻³)", "r²SCAN": -0.004, "TASK": -0.005, "LAK": -0.007}, {"member": "1.56% of the Si sites (3.7×10²⁰ cm⁻³)", "HSE06": -0.012, "r²SCAN": -0.01, "TASK": -0.012, "LAK": -0.015}, {"member": "3.12% of the Si sites (7.3×10²⁰ cm⁻³)", "HSE06": -0.022, "r²SCAN": -0.019, "TASK": -0.025, "LAK": -0.028}, {"member": "3.7% of the Si sites (8.7×10²⁰ cm⁻³)", "HSE06": -0.036, "r²SCAN": -0.032, "TASK": -0.036, "LAK": -0.044}, {"member": "6.25% of the Si sites (1.5×10²¹ cm⁻³)", "HSE06": -0.033, "r²SCAN": -0.026, "TASK": -0.033, "LAK": -0.042}], "agreement": {"margin": 0.01, "all methods": {"on_each_member's_sign": {"agree": 3, "disagree": 0, "too_close_to_tell": 2}, "on_each_pair's_order": {"agree": 6, "disagree": 0, "too_close_to_tell": 4}}, "TASK against r²SCAN": {"on_each_member's_sign": {"agree": 3, "disagree": 0, "too_close_to_tell": 2}, "on_each_pair's_order": {"agree": 6, "disagree": 0, "too_close_to_tell": 4}, "mean_difference": -0.004, "mean_absolute_difference_as_percent_of_the_mean_size": 22.0, "mean_absolute_difference_in_changes_between_members_as_percent_of_their_mean_size": 22.2}, "LAK against r²SCAN": {"on_each_member's_sign": {"agree": 3, "disagree": 0, "too_close_to_tell": 2}, "on_each_pair's_order": {"agree": 6, "disagree": 0, "too_close_to_tell": 4}, "mean_difference": -0.009, "mean_absolute_difference_as_percent_of_the_mean_size": 49.5, "mean_absolute_difference_in_changes_between_members_as_percent_of_their_mean_size": 45.8}, "HSE06 against r²SCAN": {"on_each_member's_sign": {"agree": 3, "disagree": 0, "too_close_to_tell": 1}, "on_each_pair's_order": {"agree": 3, "disagree": 0, "too_close_to_tell": 3}, "mean_difference": -0.004, "mean_absolute_difference_as_percent_of_the_mean_size": 18.4, "mean_absolute_difference_in_changes_between_members_as_percent_of_their_mean_size": 21.9}}}, {"quantity": "the lattice's mean linear strain over the dopants' density, in Å³", "methods_and_checks": ["r²SCAN in VASP 6.6.1 (our patched build): the stress of an ordered supercell, relaxed at the undoped lattice, over the host's stiffness. Against measured lattices, for 17 dopants in Si, Ge, diamond, GaAs, GaSb and two oxides, the median error in the strain over the dopants' density was 0.25 Å³, or 9%, with every sign right, which passed our check. In those oxides, Nb's in SrTiO₃ was 1% too large, and Sn's in In₂O₃ 37% too small. It has no layered host."], "members": [{"member": "0.926% of the Si sites (2.2×10²⁰ cm⁻³)", "r²SCAN": 4.09}, {"member": "1.56% of the Si sites (3.7×10²⁰ cm⁻³)", "r²SCAN": 4.15}, {"member": "3.12% of the Si sites (7.3×10²⁰ cm⁻³)", "r²SCAN": 4.15}, {"member": "3.7% of the Si sites (8.7×10²⁰ cm⁻³)", "r²SCAN": 4.23}, {"member": "6.25% of the Si sites (1.5×10²¹ cm⁻³)", "r²SCAN": 4.15}]}]}